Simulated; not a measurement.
{"step": "SiH3SiH2* → SiH3* + SiH2*", "face": "CsCl-type RuSi(110)", "about": "Part of a network of reactions for the thermal atomic layer deposition of RuSi on itself. The slab was cut from the crystal at rev-vdW-DF2's lattice (a = 2.931 Å), and is 6.3 Å thick, with its lowest 50% of atoms held and Ru and Si outermost. In rev-vdW-DF2 it had the lowest surface energy of 8 endings of 5 low-index faces that aren't polar, each in its smallest cell, at chemical potentials midway between those of the film's equilibria with its two neighbouring solids. In rev-vdW-DF2's tests of this slab with Cl, CO and an adatom, a finer k-mesh than the energies' moved an energy of adsorption by up to 0.03 eV (1.5%), a wider cell (where the site was the same) by 0.02 eV (1.1%), and more held layers by 0.04 eV (2.2%), where the percentages are of those energies' mean size. The film is taken to be this form of the crystal, though it may grow in another, or be amorphous.", "method": "Plane-wave PAW DFT in our DFT code. rev-vdW-DF2 made the structures and vibrations, from starts that learned potentials proposed, and r²SCAN+rVV10, optB88-vdW and RPBE are single points on those structures. optB88-vdW is close kin to rev-vdW-DF2, so their agreement shows little, and RPBE has no dispersion, so it binds large fragments too weakly. A star marks what is adsorbed. Each fragment is alone in its cell on a clean face, where a film that grows is crowded and rough. Energies are electronic, with no zero-point energy unless they say so. The slab is Ru32Si32, with its lowest 32 atoms held, in a cell of 0.97 nm² by 22.5 Å, with a dipole correction. Its k-mesh is 2×2 shifted for structures and 3×3 for energies, which are extrapolated from a Gaussian smearing of 0.2 eV. Each energy had a search for lower electronic states. rev-vdW-DF2's also tested for a magnet, and the other methods have spin only where it found one. Wavenumbers are with the slab held still, so by the reduced mass the stretch of a bond to one of its atoms is too low, by up to about half where that atom is much the lighter. Reactants and products are each at their lowest found, and apart, from runs that aren't among those timed here. Atoms count as bonded within 1.22 times the sum of their covalent radii plus 0.1 Å, and hollows of different stacking aren't told apart.", "search": "The learned potential PET-MAD began 18 scans and 40 guesses with the bonds half made, and refined the lowest, which it also tried at 24 other places. Another learned potential climbed from 32 copies of the lowest tops. DFT tried 3 of the lowest paths, and a lower one may exist. Moves between sites and conformers are taken to be faster than the step. One calculator jumped between all these structures, which is the likely cause of any warning on its trajectory's energy.", "known_errors": ["Against 15 barriers of small molecules on Ru, Rh, Ir and NiAl, derived from measurements (three are those of functionals that match molecular beams, one of them RPBE), the mean absolute error was 0.41 eV (46% of the mean size) in rev-vdW-DF2, 0.50 (55%) in r²SCAN+rVV10, 0.35 (39%) in optB88-vdW and 0.16 (18%) in RPBE. On average rev-vdW-DF2 put the 7 from the gas 0.56 eV (77%) too low, the 5 splittings on the surface 0.29 eV (31%) too low and the 3 recombinations 0.28 eV (22%) too high. In rev-vdW-DF2, 29 differences between them of over 0.2 eV (0.87 on average) were 58% off, and 86% had the right sign. So rev-vdW-DF2 missed our pass mark (0.2 eV and 25%, with differences under 50% off and 85% right in sign). RPBE met it. Trends between faces are barely tested. No measured case had a halogen, a precursor or a large ligand, or was on Mo or a silicide.", "A random 162 steps were searched again on PET-MAD alone, about three times as hard and from another seed. In rev-vdW-DF2 its top was over 0.1 eV lower (about 14% of a typical barrier) in 24, and that much higher in 11. Only 10 of the lower ones were converged saddles that lead to the products, and those were at most 0.5 eV lower.", "As a test of the program alone, VASP made r²SCAN+rVV10 single points on the same structures for 1099 steps of smaller fragments without spin. Its barriers differed from our DFT code's by a mean 0.004 eV (0.6% of their mean size), and by at most 0.03."], "outcome": "The top is a saddle that was converged on DFT's forces, with a negative curvature along its mode. DFT relaxations from its two sides gave the structures before and after it. Those could stop at 0.05 eV/Å, so either may be a shelf and no true minimum. The Si–Si distance is already 2.95 Å in the minimum before this saddle, as such a bond is stretched in the reactant too.", "top_above_the_reactants_eV": {"rev-vdW-DF2": 0.89, "r²SCAN+rVV10": 0.99, "optB88-vdW": 0.84, "RPBE": 0.9, "range": "0.15 eV, 17% of their mean size (0.15 eV without RPBE)"}, "reaction_energy_eV": {"rev-vdW-DF2": 0.23, "r²SCAN+rVV10": 0.28, "optB88-vdW": 0.2, "RPBE": 0.21, "range": "0.08 eV, 35% of their mean size (0.08 eV without RPBE)", "signs": "agree"}, "rates": {"about": "By transition-state theory, at kT/h over the highest in free energy of the top and the two sides, with no tunnelling, diffusion or count of equivalent paths. Where two fragments meet, a constant is per site, and is to be multiplied by both coverages. The adsorbate's atoms vibrate harmonically on a rigid slab, with imaginary modes and those under 50 cm⁻¹ raised to that, which understates the entropy of what is loosely bound.", "°C": [200, 300, 400], "forward": {"rev-vdW-DF2_zero_point_change_to_the_top_eV": -0.04, "rev-vdW-DF2_prefactor_over_the_top_at_300_°C_per_s": "2.3e+13", "log10_rate_constant_per_s": {"rev-vdW-DF2": [4.3, 5.9, 7.1], "r²SCAN+rVV10": [3.2, 5.0, 6.3], "optB88-vdW": [4.8, 6.3, 7.4], "RPBE": [4.2, 5.9, 7.0], "range": [1.6, 1.3, 1.1], "range_without_RPBE": [1.6, 1.3, 1.1]}}, "backward": {"rev-vdW-DF2_zero_point_change_to_the_top_eV": -0.03, "rev-vdW-DF2_prefactor_over_the_top_at_300_°C_per_s": "1.5e+13", "log10_rate_constant_per_s": {"rev-vdW-DF2": [6.3, 7.6, 8.4], "r²SCAN+rVV10": [5.8, 7.1, 8.0], "optB88-vdW": [6.6, 7.8, 8.6], "RPBE": [6.1, 7.3, 8.2], "range": [0.8, 0.7, 0.6], "range_without_RPBE": [0.8, 0.7, 0.6]}}}, "in_rev-vdW-DF2": {"apart": {"SiH3SiH2*": "Si to 2 Ru and 2 Si; Si to 2 Ru; H to 1 Ru", "SiH2*": "Si to 2 Ru and 2 Si", "SiH3*": "Si to 2 Ru; H to 1 Ru"}, "along_the_path": {"before": {"eV_against_the_top_on_the_structures_mesh": -0.87, "parting_Si1–Si4_Å": 2.95, "bonded": "Si to 2 Ru and 2 Si; Si to 2 Ru; H to 1 Ru"}, "top": {"eV_against_the_top_on_the_structures_mesh": 0.0, "parting_Si1–Si4_Å": 4.43, "bonded": "Si to 1 Ru; Si to 2 Ru; H to 1 Ru"}, "after": {"eV_against_the_top_on_the_structures_mesh": -0.49, "parting_Si1–Si4_Å": 5.64, "bonded": "Si to 2 Ru and 2 Si; Si to 2 Ru; H to 1 Ru"}}, "at_the_top": {"bonds_to_the_slab_Å": {"Si1–Ru(s)": [2.27], "Si4–Ru(s)": [2.42, 2.59], "H7–Ru(s)": [1.75]}, "own_bonds_Å": {"Si1–H2": 1.5, "Si1–H3": 1.5, "Si4–H5": 1.5, "Si4–H6": 1.5, "Si4–H7": 1.71}, "bader_charge_e": 0.43, "bader_charges_e": {"Si1": 1.67, "H2": -0.65, "H3": -0.65, "Si4": 1.81, "H5": -0.65, "H6": -0.65, "H7": -0.45}, "work_function_eV": {"clean": 5.14, "with_it": 4.88}, "d_band_centre_of_the_bonded_atoms_when_clean_eV": -1.33, "largest_move_of_a_slab_atom_Å": 0.15, "wavenumbers_cm-1": "75i 51 96 139 168 295 345 373 495 512 543 595 646 943 965 1134 1520 2085 2094 2099 2103", "structure_Å": "Si1 0.00 0.00 2.19; H2 -0.93 0.78 3.08; H3 0.91 -0.73 3.14; Si4 -2.51 -3.64 2.01; H5 -1.53 -4.34 2.92; H6 -3.49 -2.96 2.92; H7 -3.49 -5.03 1.74; Ru(s) -0.06 -0.18 -0.07; Ru(s) -3.45 -4.98 0.00; Ru(s) -1.80 -2.64 -0.07"}}, "doubts": ["Some of these results are doubtful; see the notes after them."], "notes_on_the_results": {"doubts": ["SiH3SiH2* is 0.63 eV higher in rev-vdW-DF2 in the lowest pose found with no bond past the usual limit."]}, "run_times": ["a search for a fragment's poses with the learned potential PET-MAD (71 atoms): 102 s on 16 vCPUs (AMD EPYC).", "a search for a step's saddles with the learned potential PET-MAD (71 atoms): 536 s on 16 vCPUs (AMD EPYC).", "rev-vdW-DF2 search for a saddle and its ends in our DFT code, with the learned potential PET-MAD choosing the steps, 5 runs (71 atoms): 88 to 878 s each on 16 vCPUs (AMD EPYC).", "rev-vdW-DF2 relaxation of a slab in our DFT code (64 atoms): 22 s on 16 vCPUs (AMD EPYC).", "rev-vdW-DF2 single point on a slab in our DFT code, with a search for lower electronic states, 3 runs (64 to 71 atoms): 13 to 132 s each on 16 vCPUs (AMD EPYC).", "r²SCAN+rVV10 single point on a slab in our DFT code, with a search for lower electronic states, 2 runs (64 to 71 atoms): 57 to 64 s each on 16 vCPUs (AMD EPYC).", "optB88-vdW single point on a slab in our DFT code, with a search for lower electronic states, 2 runs (64 to 71 atoms): 25 s each on 16 vCPUs (AMD EPYC).", "RPBE single point on a slab in our DFT code, with a search for lower electronic states, 2 runs (64 to 71 atoms): 15 to 26 s each on 16 vCPUs (AMD EPYC).", "searches for saddles and their ends with a learned potential, and not DFT (71 atoms): 32 s on one shared H100.", "rev-vdW-DF2 force constants of an adsorbate by finite differences in our DFT code, 2 runs (71 atoms): 109 to 201 s each on 16 vCPUs (AMD EPYC)."]}